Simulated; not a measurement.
{"formula": "Ag2MnF6", "space_group": "C2/m", "property": "magnetic ground state among collinear orders", "method": {"name": "r²SCAN+U (U = 1.7 eV on Mn)", "program": "dft", "known_error": "On oxides and halides with a U in our tests, it told rightly whether a magnet has a net moment or is an antiferromagnet in 158 of 184, missed measured ordered moments by 0.3 μB on average, and gave an order to 10 of 11 that really have none. Its competing phases and elements may have used any of our builds. Put on one zero, their energies agreed within 0.13 meV per atom in nine of ten, but about one magnetic run in fifty ended in another state."}, "notes": ["The moments are spins alone, and a site's is that within a sphere whose radius is about 0.4 of its atom's shortest bond.", "In our tests on five chlorides and bromides, the gap in r²SCAN with a U was up to 1.5 eV too narrow. We have tested no fluoride, whose gap may be several eV too narrow."], "caution": "Some of these results are doubtful; see the notes after them.", "values": {"magnetic_order": "ferromagnetic", "kind_of_order_is_decided_in_this_method": false, "net_moment_μB_per_formula_unit": 3.0, "magnetisation_T": 0.29, "site_moments_μB": {"Mn": 2.58}, "list_of_orders": [{"order": "parallel spins", "energy_meV_per_magnetic_atom": 0}, {"order": "spins opposed in none of the Mn–Mn pairs at 4.88 Å, all at 5.62 Å and none at 6.63 Å", "energy_meV_per_magnetic_atom": 0.3}, {"order": "spins opposed in half of the Mn–Mn pairs at 4.88 Å, all at 5.62 Å and all at 6.63 Å", "energy_meV_per_magnetic_atom": 0.6}, {"order": "spins opposed in half of the Mn–Mn pairs at 4.88 Å, none at 5.62 Å and none at 6.63 Å", "energy_meV_per_magnetic_atom": 0.7}, {"order": "spins opposed in all of the Mn–Mn pairs at 4.88 Å, all at 5.62 Å and none at 6.63 Å", "energy_meV_per_magnetic_atom": 1.9}]}, "structure": {"cell": {"a": 6.63, "b": 7.154, "c": 5.624, "beta": 114.47}, "sites": [["Ag", "4i", 0.354, 0, 0.6356], ["Mn", "2a", 0, 0, 0], ["F", "4i", 0.2815, 0, 0.0219], ["F", "8j", 0.0807, 0.175, 0.2594]], "relaxed_in": "r²SCAN+U (U = 1.7 eV on Mn)", "starting_structure": "a calculated one from the Alexandria database"}, "ground_state": {"method": "r²SCAN+U", "program": "dft", "energy_above_hull_meV_per_atom": 0}, "notes_on_the_results": {"notes": ["By their coarse meshes of k-points, the list's energies can be several meV off.", "The magnetic order is undecided, since the lowest states are too close to rank with confidence. One of them has opposed spins and no net moment, and the values are for another.", "This is the lowest state found from nine collinear starts. The list's distances and energies, per Mn, are from rougher runs with fewer k-points, on the structure relaxed from parallel spins. With the full k-points, and relaxed only where that promised a gain, the best other state lies 0.3 meV per Mn higher. The gap depends on the order: in r²SCAN+U and on the same k-points, another state, with opposed spins and no net moment, has a gap that is 0.07 eV wider. In the rougher runs, an opposed order at +0.6 meV per Mn has a gap in r²SCAN+U that is 0.21 eV wider than parallel spins'. The list leaves out further states, from +0.8 up."]}}